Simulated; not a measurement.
{"formula": "Zr3GaN", "space_group": "Cmcm", "property": "electron–phonon coupling and superconductivity", "method": {"name": "Harmonic phonons and their coupling to the electrons by linear response in r²SCAN, without spin–orbit coupling, and then the isotropic Eliashberg equations, with an assumed μ* of 0.13, the conventional value (arXiv:cond-mat/9604124), which we take at the phonons' root mean square energy", "program": "dft", "known_error": "In our tests on 39 superconductors it gave 0.3 to 5.5 times the measured transition temperature, and typically 1.3 times, on 20 its λ was typically 1.5 times the value inferred from experiment, and a few metals that hardly superconduct, or don't, got transitions of up to 12 K."}, "notes": ["The mesh of phonons stands for a supercell 11 Å wide. The electrons' smearing of 0.4 eV, with which the phonons were calculated, can hide a weak charge-density wave. For the sums over the Fermi surface, the phonons and their coupling were interpolated onto a much denser mesh.", "With an eighth of the points on the mesh for the Fermi surface, λ comes out within 1%, and the transition within 0.1 K. The full mesh's density of states is within 3% of the converged one. The phonons' own mesh wasn't refined. At q = (0, 0, 0.5), q = (0, 1, 0), q = (0.5, 0.5, 0) and q = (0.5, 0.5, 0.5) in the reciprocal axes of the cell that is given, where a distortion would double the primitive cell, the phonons are merely interpolated, so an instability there could be missed.", "Our own script gets the gap at 0 K, which is Δ and not 2Δ, from the isotropic transition by Mitrović's fit, the coherence length from that gap, and the penetration depth from λ and the plasma energy, as means over directions for a crystal without defects."], "caution": "Some of these results are doubtful; see the notes after them.", "values": {"electron_phonon_coupling_lambda": 0.4, "lambda_by_the_element_that_moves": {"Zr": 0.27, "Ga": 0.1, "N": 0.03}, "three_lowest_branches_share_of_lambda_percent": 18, "most_strongly_coupled_share_of_the_zone_that_gives_half_of_lambda_percent": 44, "superconducting_temperature_K": 0.39, "superconducting_temperature_at_other_mu_star_K": {"0.10": 0.91, "0.16": 0.13}, "superconducting_temperature_anisotropic_K": 0.41, "superconducting_temperature_by_mcmillans_formula_K": 0.44, "superconducting_temperature_by_allen_and_dynes_formula_K": 0.45, "superconducting_gap_meV": 0.059, "london_penetration_depth_nm": 61, "coherence_length_nm": 1100, "sommerfeld_coefficient_with_phonon_enhancement_mJ_per_K2_per_mol_of_formula_units": 8.5, "states_of_both_spins_at_fermi_level_per_eV_per_atom": 0.52, "plasma_energy_eV": 3.8, "root_mean_square_fermi_speed_1e6_m_per_s": 0.43, "coupling_weighted_logarithmic_mean_phonon_energy_meV": 21, "coupling_weighted_root_mean_square_phonon_energy_meV": 26, "lambda_times_mean_square_phonon_energy_meV2": 270, "phonon_energy_below_which_half_of_lambda_lies_meV": 20, "highest_phonon_energy_meV": 64}, "structure": {"cell": {"a": 3.399, "b": 11.408, "c": 8.849}, "sites": [["Zr", "4c", 0, 0.0509, 0.25], ["Zr", "8f", 0, 0.3729, 0.0471], ["Ga", "4c", 0, 0.7472, 0.25], ["N", "4a", 0, 0, 0]], "relaxed_in": "r²SCAN", "starting_structure": "a calculated one, made by putting other elements into a structure from the Materials Project or the Crystallography Open Database and relaxing it with the learned potential PET-OMat"}, "ground_state": {"method": "r²SCAN", "program": "dft", "energy_above_hull_meV_per_atom": 0, "magnetic_order": "none"}, "notes_on_the_results": {"notes": ["The anisotropic transition temperature is from equations that let the gap vary over the Fermi surface, and follow the density of states away from the Fermi level. At a quarter of that temperature, the middle 90% of the states at the Fermi level have gaps of 0.052 to 0.070 meV, a spread of 29% of their mean. With a transition under 1 K, that spread is unsure, and isn't among the values."]}, "run_times": {"this_property": ["r²SCAN single point, 2 runs (10 atoms): 10 s (81 k-points) and 16 s (576 k-points) on 4 vCPUs.", "r²SCAN relaxation (10 atoms, 288 k-points, 4 steps): 33 s on 4 vCPUs (Intel Xeon Platinum 8488C).", "r²SCAN DFPT electron–phonon coupling with its ground state, Boltzmann resistivity and Eliashberg equations (10 atoms, 270 k-points, 10-point q-mesh, 5,120-point fine k- and q-mesh): 55 min on 60 vCPUs (Intel Xeon).", "Together these used 55 vCPU-hours."]}}